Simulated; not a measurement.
{"formula": "V6GaAs", "space_group": "Pm-3", "property": "magnetic ground state among collinear orders", "method": {"name": "r²SCAN", "program": "dft", "known_error": "On metals of V to Ni other than oxides and halides in our tests, it told rightly whether a magnet has a net moment or is an antiferromagnet in 82 of 96, made strong magnets' net moments 14% too large on average, and gave moments to 13 of 22 that have no magnetic order. Its competing phases and elements may have used any of our builds. Put on one zero, their energies agreed within 0.13 meV per atom in nine of ten, but about one magnetic run in fifty ended in another state."}, "notes": ["The moments are spins alone, and a site's is that within a sphere whose radius is about 0.4 of its atom's shortest bond.", "Moments that are too large can reverse the polarisation's sign, as they do in iron.", "In our tests r²SCAN made most magnetic metals' net moments too large, a few by over half. A weak moment can be several times too large, and even a large one may not be real."], "caution": "Some of these results are doubtful; see the notes after them.", "structure": {"cell": {"a": 4.732}, "sites": [["V", "6f", 0.2533, 0, 0.5], ["Ga", "1a", 0, 0, 0], ["As", "1b", 0.5, 0.5, 0.5]], "relaxed_in": "r²SCAN", "starting_structure": "a calculated one, made by putting other elements into a structure from the Materials Project or the Crystallography Open Database and relaxing it with the learned potential PET-OMat"}, "values": {"magnetic_order": "ferromagnetic", "kind_of_order_is_decided_in_this_method": false, "net_moment_μB_per_formula_unit": 1.13, "magnetisation_T": 0.12, "site_moments_μB": {"V": 0.14}, "spin_polarisation_at_fermi_level_percent": -39, "list_of_orders": [{"order": "parallel spins", "energy_meV_per_magnetic_atom": 0}, {"order": "spins opposed in all of the V–V pairs at 2.34 Å", "energy_meV_per_magnetic_atom": 2.4}, {"order": "no moments", "energy_meV_per_magnetic_atom": 2.6}]}, "ground_state": {"method": "r²SCAN", "program": "dft", "energy_above_hull_meV_per_atom": 26}, "notes_on_the_results": {"notes": ["By their coarse meshes of k-points, the list's energies can be several meV off.", "The polarisation is averaged over about 0.1 eV, and is negative since it favours the minority spin.", "The magnetic order is undecided, since the lowest states are too close to rank with confidence. One of them has no moments, and the values are for another. DFT often gives a metal weak moments that the real one lacks, so this one's may not be real.", "This is the lowest state found from ten collinear starts. The list's distances and energies, per V, are from rougher runs with fewer k-points, on the structure relaxed from parallel spins. With the full k-points, and relaxed only where that promised a gain, the best other state, which has no moments, lies 2.1 meV per V higher."]}}